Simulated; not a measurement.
{"step": "Ir(EtCp)(chd)* → Ir(EtCp)* + chd*", "abbreviations": {"EtCp": "ethylcyclopentadienyl, C7H9", "chd": "1,3-cyclohexadiene, C6H8"}, "face": "Ir(211)", "about": "Part of a network of reactions for the thermal atomic layer deposition of Ir on itself. The slab was cut from the crystal at rev-vdW-DF2's lattice (a = 3.859 Å), and is 8.5 Å thick, with its lowest 50% of atoms held. It has (111) terraces three atoms wide, between (100) steps. In rev-vdW-DF2's tests of this slab with Cl, CO and an adatom, a finer k-mesh than the energies' moved an energy of adsorption by up to 0.008 eV (0.4%), a wider cell (where the site was the same) by 0.009 eV (0.5%), and more held layers by 0.02 eV (1.2%), where the percentages are of those energies' mean size.", "method": "Plane-wave PAW DFT in our DFT code. rev-vdW-DF2 made the structures and vibrations, from starts that learned potentials proposed, and r²SCAN+rVV10, optB88-vdW and RPBE are single points on those structures. optB88-vdW is close kin to rev-vdW-DF2, so their agreement shows little, and RPBE has no dispersion, so it binds large fragments too weakly. A star marks what is adsorbed. Each fragment is alone in its cell on a clean face, where a film that grows is crowded and rough. Energies are electronic, with no zero-point energy unless they say so. The slab is Ir120, with its lowest 60 atoms held, in a cell of 1.82 nm² by 27.5 Å, with a dipole correction. Its k-mesh is 2×2 shifted for structures and 2×2 shifted for energies, which are extrapolated from a Gaussian smearing of 0.2 eV. Each energy had a search for lower electronic states. rev-vdW-DF2's also tested for a magnet, and the other methods have spin only where it found one. Wavenumbers are with the slab held still, so by the reduced mass the stretch of a bond to one of its atoms is too low, by up to about half where that atom is much the lighter. Reactants and products are each at their lowest found, and apart, from runs that aren't among those timed here. For a metal complex that any cycle doses, a whole silane, H2, O2, O3 and N2O, that is only among the forms in which it lands from the gas. Free molecules and solids were relaxed in rev-vdW-DF2 too, in cells and meshes of their own, and each method has one cutoff for them and the slab. Atoms count as bonded within 1.22 times the sum of their covalent radii plus 0.1 Å, and hollows of different stacking aren't told apart.", "search": "The learned potential PET-MAD began 64 scans, and refined the lowest, which it also tried at 24 other places. Another learned potential climbed from 32 copies of the lowest tops. DFT tried 2 of the lowest paths, and a lower one may exist. Moves between sites and conformers are taken to be faster than the step. One calculator jumped between all these structures, which is the likely cause of any warning on its trajectory's energy.", "known_errors": ["Against 15 barriers of small molecules on Ru, Rh, Ir and NiAl, derived from measurements (three are those of functionals that match molecular beams, one of them RPBE), the mean absolute error was 0.41 eV (46% of the mean size) in rev-vdW-DF2, 0.50 (55%) in r²SCAN+rVV10, 0.35 (39%) in optB88-vdW and 0.16 (18%) in RPBE. On average rev-vdW-DF2 put the 7 from the gas 0.56 eV (77%) too low, the 5 splittings on the surface 0.29 eV (31%) too low and the 3 recombinations 0.28 eV (22%) too high. In rev-vdW-DF2, 29 differences between them of over 0.2 eV (0.87 on average) were 58% off, and 86% had the right sign. So rev-vdW-DF2 missed our pass mark (0.2 eV and 25%, with differences under 50% off and 85% right in sign). RPBE met it. Trends between faces are barely tested. No measured case had a halogen, a precursor or a large ligand, or was on Mo or a silicide.", "In all 26 whole reactions that were checked against tabulated enthalpies (of metal halides, carbonyls and RuO₄), all four methods put the way from the gaseous precursor to the film too far uphill, by a mean 1.6 to 1.9 eV a molecule (47% to 57% of the mean size). Their spread doesn't show this error, and how it's shared among the steps is unknown.", "A random 162 steps were searched again on PET-MAD alone, about three times as hard and from another seed. In rev-vdW-DF2 its top was over 0.1 eV lower (about 14% of a typical barrier) in 24, and that much higher in 11. Only 10 of the lower ones were converged saddles that lead to the products, and those were at most 0.5 eV lower.", "As a test of the program alone, VASP made r²SCAN+rVV10 single points on the same structures for 1099 steps of smaller fragments without spin. Its barriers differed from our DFT code's by a mean 0.004 eV (0.6% of their mean size), and by at most 0.03."], "outcome": "In DFT a rough band between a minimum of the reactants and one of the products showed no saddle above both, so the top is the highest minimum on it.", "top_above_the_reactants_eV": {"rev-vdW-DF2": 0.78, "r²SCAN+rVV10": 0.81, "optB88-vdW": 0.73, "RPBE": 0.61, "range": "0.20 eV, 27% of their mean size (0.08 eV without RPBE)"}, "top_above_the_free_molecule_eV": {"rev-vdW-DF2": -4.19, "r²SCAN+rVV10": -4.88, "optB88-vdW": -4.11, "RPBE": -1.3, "range": "3.58 eV, 99% of their mean size (0.77 eV without RPBE)", "signs": "agree"}, "reaction_energy_eV": {"rev-vdW-DF2": -1.54, "r²SCAN+rVV10": -1.68, "optB88-vdW": -1.55, "RPBE": -1.82, "range": "0.28 eV, 17% of their mean size (0.14 eV without RPBE)", "signs": "agree"}, "rates": {"about": "By transition-state theory, at kT/h over the highest in free energy of the top and the two sides, with no tunnelling, diffusion or count of equivalent paths. Where two fragments meet, a constant is per site, and is to be multiplied by both coverages. The adsorbate's atoms vibrate harmonically on a rigid slab, with imaginary modes and those under 50 cm⁻¹ raised to that, which understates the entropy of what is loosely bound.", "°C": [200, 300, 400], "forward": {"rev-vdW-DF2_zero_point_change_to_the_top_eV": -0.07, "rev-vdW-DF2_prefactor_over_the_top_at_300_°C_per_s": "5.2e+13", "log10_rate_constant_per_s": {"rev-vdW-DF2": [6.0, 7.5, 8.5], "r²SCAN+rVV10": [5.7, 7.2, 8.3], "optB88-vdW": [6.5, 7.9, 8.9], "RPBE": [7.9, 9.0, 9.8], "range": [2.2, 1.8, 1.5], "range_without_RPBE": [0.8, 0.7, 0.6]}}, "backward": {"rev-vdW-DF2_zero_point_change_to_the_top_eV": -0.12, "rev-vdW-DF2_prefactor_over_the_top_at_300_°C_per_s": "3.8e+13", "log10_rate_constant_per_s": {"rev-vdW-DF2": [-10.0, -5.8, -2.8], "r²SCAN+rVV10": [-11.7, -7.2, -4.0], "optB88-vdW": [-9.6, -5.4, -2.5], "RPBE": [-11.2, -6.7, -3.6], "range": [2.1, 1.8, 1.5], "range_without_RPBE": [2.1, 1.8, 1.5]}}, "from_the_gas": {"about": "Of an ideal gas that is trapped at every collision, and then either leaves or takes this step, on 15 sites a nm².", "collisions_per_site_and_s_at_10_Pa": [4200.0, 3800.0, 3500.0], "log10_chance_per_collision": {"rev-vdW-DF2": [0.0, 0.0, 0.0], "r²SCAN+rVV10": [0.0, 0.0, 0.0], "optB88-vdW": [0.0, 0.0, 0.0], "RPBE": [0.0, 0.0, 0.0], "range": [0.0, 0.0, 0.0], "range_without_RPBE": [0.0, 0.0, 0.0]}}}, "in_rev-vdW-DF2": {"apart": {"Ir(EtCp)(chd)*": "Ir to 5 Ir; C to 1 Ir (×5)", "Ir(EtCp)*": "Ir to 5 Ir; C to 1 Ir (×4)", "chd*": "C to 1 Ir (×4)"}, "along_the_path": {"before": {"eV_against_the_top_on_the_structures_mesh": -0.78, "parting_Ir1–C18_Å": 2.26, "bonded": "Ir to 5 Ir; C to 1 Ir (×5)"}, "top": {"eV_against_the_top_on_the_structures_mesh": 0.0, "parting_Ir1–C18_Å": 2.91, "bonded": "Ir to 5 Ir; C to 1 Ir (×5); C to 2 Ir; H to 1 Ir"}, "after": {"eV_against_the_top_on_the_structures_mesh": 0.0, "parting_Ir1–C18_Å": 2.91, "bonded": "Ir to 5 Ir; C to 1 Ir (×5); C to 2 Ir; H to 1 Ir"}}, "at_the_top": {"bonds_to_the_slab_Å": {"Ir1–Ir(s)": [2.52, 2.63, 2.66, 2.69, 2.86], "C9–Ir(s)": [2.22], "C10–Ir(s)": [2.22], "C14–Ir(s)": [2.12], "C16–Ir(s)": [2.19], "C18–Ir(s)": [2.21], "C30–Ir(s)": [2.17, 2.3], "H31–Ir(s)": [1.85]}, "own_bonds_Å": {"C2–C6": 1.53, "C6–C9": 1.51, "C9–C10": 1.45, "Ir1–C12": 2.18, "C10–C12": 1.52, "C12–C14": 1.52, "C9–C16": 1.49, "C14–C16": 1.52, "C18–C20": 1.47, "C20–C22": 1.35, "C22–C24": 1.49, "C24–C27": 1.53, "C18–C30": 1.46, "C27–C30": 1.52, "C30–H31": 1.19}, "bader_charge_e": -0.28, "bader_charges_e": {"Ir1": 0.09, "C2": 0.02, "C6": 0.07, "C9": -0.08, "C10": -0.09, "C12": -0.13, "C14": -0.1, "C16": -0.11, "C18": -0.1, "C20": -0.03, "C22": -0.02, "C24": 0.04, "C27": 0.06, "C30": -0.18}, "work_function_eV": {"clean": 5.53, "with_it": 4.48}, "d_band_centre_of_the_bonded_atoms_when_clean_eV": -2.06, "largest_move_of_a_slab_atom_Å": 0.2, "wavenumbers_cm-1": "42 61 80 82 91 100 108 125 142 155 178 187 192 244 261 271 323 334 378 381 408 434 487 503 527 536 566 617 678 725 732 758 799 813 826 852 859 889 889 895 900 906 928 939 963 964 975 975 1010 1032 1036 1047 1084 1132 1146 1147 1168 1210 1212 1231 1232 1253 1276 1283 1311 1321 1341 1358 1369 1391 1394 1413 1414 1438 1442 1592 2019 2719 2811 2882 2891 2925 2945 2948 2967 2976 2992 2998 3006 3024 3052 3053 3081", "structure_Å": "Ir1 0.00 0.00 0.79; C2 6.49 -1.89 2.89; H3 7.27 -1.73 3.65; H4 6.95 -1.77 1.90; H5 6.15 -2.93 2.98; C6 5.34 -0.90 3.09; H7 5.70 0.14 3.00; H8 4.94 -1.01 4.12; C9 4.17 -1.09 2.15; C10 3.12 -0.11 1.95; H11 3.18 0.87 2.43; C12 1.77 -0.80 1.77; H13 1.22 -0.81 2.76; C14 2.20 -2.20 1.36; H15 1.48 -3.00 1.57; C16 3.63 -2.44 1.81; H17 3.81 -3.27 2.52; C18 -1.94 1.64 2.21; H19 -0.99 2.19 2.16; C20 -2.04 0.60 3.24; H21 -1.11 0.23 3.68; C22 -3.23 0.11 3.65; H23 -3.26 -0.68 4.40; C24 -4.51 0.60 3.05; H25 -5.35 0.47 3.75; H26 -4.74 -0.03 2.16; C27 -4.42 2.06 2.62; H28 -5.31 2.35 2.04; H29 -4.40 2.71 3.52; C30 -3.15 2.36 1.83; H31 -2.91 3.53 1.84; Ir(s) -0.38 1.56 -1.34; Ir(s) 0.17 -1.19 -1.43; Ir(s) 2.03 0.68 -0.74; Ir(s) -2.57 1.09 0.17; Ir(s) -2.03 -1.59 0.03; Ir(s) 4.36 -0.22 0.11; Ir(s) 2.57 -2.08 -0.72; Ir(s) 4.90 -2.96 0.11; Ir(s) -3.22 3.79 0.04"}}, "notes": ["Whatever has over nine atoms other than H is in a wider cell than the rest. Each energy is taken against its own cell's clean slab.", "Another path has a saddle in rev-vdW-DF2, at +0.79 eV from this top."], "doubts": ["Some of these results are doubtful; see the notes after them."], "notes_on_the_results": {"doubts": ["Ir(EtCp)(chd)* has a ring that lies on the slab, and holds its Ir by only one carbon, so it's well on the way to splitting.", "Ir(EtCp)* has a ring that lies on the slab, and holds its Ir by only one carbon, so it's well on the way to splitting."]}, "run_times": ["a search for a fragment's poses with the learned potential PET-MAD (151 atoms): 2,101 s on 16 vCPUs (AMD EPYC).", "a search for a step's saddles with the learned potential PET-MAD (151 atoms): 8,267 s on 16 vCPUs (Intel Xeon).", "rev-vdW-DF2 search for a saddle and its ends in our DFT code, with the learned potential PET-MAD choosing the steps (151 atoms): 13,816 s on 16 vCPUs (Intel Xeon).", "rev-vdW-DF2 relaxation of a slab in our DFT code (120 atoms): 117 s on 16 vCPUs (AMD EPYC).", "rev-vdW-DF2 single point on a slab in our DFT code, with a search for lower electronic states, 3 runs (120 to 151 atoms): 104 to 1,782 s each on 16 vCPUs (AMD EPYC, Intel Xeon).", "r²SCAN+rVV10 single point on a slab in our DFT code, with a search for lower electronic states, 2 runs (120 to 151 atoms): 311 to 1,151 s each on 16 vCPUs (AMD EPYC, Intel Xeon).", "optB88-vdW single point on a slab in our DFT code, with a search for lower electronic states, 2 runs (120 to 151 atoms): 114 to 120 s each on 16 vCPUs (AMD EPYC).", "RPBE single point on a slab in our DFT code, with a search for lower electronic states, 2 runs (120 to 151 atoms): 76 to 162 s each on 16 vCPUs (AMD EPYC, Intel Xeon).", "searches for saddles and their ends with a learned potential, and not DFT (151 atoms): 42 s on one shared H100.", "rev-vdW-DF2 force constants of an adsorbate by finite differences in our DFT code, 5 runs (151 atoms): 1,397 to 2,444 s each on 16 vCPUs (AMD EPYC, Intel Xeon).", "a run for force constants in our DFT code, with no result as it ran out of memory: 1,324 s on 16 vCPUs (AMD EPYC).", "rev-vdW-DF2 force constants of an adsorbate by finite differences in our DFT code (151 atoms): 1,465 s on 32 vCPUs (Intel Xeon)."]}